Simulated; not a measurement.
{"film": "Ir", "face": "Ir(111)", "precursor": "Ir(C2H4)2(acac)", "co_reactants": ["(CH3)3CNH2"], "abbreviations": {"Hacac": "acetylacetone (enol), C5H8O2", "acac": "acetylacetonate, C5H7O2"}, "about": "A calculated cycle of thermal atomic layer deposition (ALD), in growth on one face of the film itself, so it says nothing of nucleation on another material. Its values are calculated, and use a measurement only where they say so. The precursor and the process may never have been tried, and volatility wasn't calculated. * marks an adsorbed species, (g) a gas and (s) a solid. Formulas show which atoms are joined, and no multiple bonds.", "caveat": "In rev-vdW-DF2's tests of this slab with Cl, CO and an adatom, a finer k-mesh than the energies' moved an energy of adsorption by up to 0.02 eV (1.0%), a wider cell (where the site was the same) by 0.05 eV (2.3%), and more held layers by 0.06 eV (2.9%), where the percentages are of those energies' mean size.", "series": ["Thermal ALD on Ir(111) with (CH3)3CNH2, in which the metal's precursor changes", "Thermal ALD on Ir(111) from Ir(C2H4)2(acac), in which the co-reactant changes", "Thermal ALD from Ir(C2H4)2(acac) and (CH3)3CNH2, in which the film or its face changes"], "conditions": "Ir(C2H4)2(acac) at 10 Pa for 2 s, then (CH3)3CNH2 at 100 Pa for 10 s, each followed by 5 s in vacuum.", "method": {"slab": "The slab was cut from the crystal at rev-vdW-DF2's lattice (a = 3.859 Å), and is 11.1 Å thick, with its lowest 67% of atoms held.", "dft": "Plane-wave PAW DFT in our DFT code. Each adsorbed fragment and each step was calculated alone on a slab about 11 to 14 Å wide. Learned potentials proposed poses and paths, and rev-vdW-DF2 gave the structures and the adsorbates' harmonic vibrations. r²SCAN+rVV10, optB88-vdW and RPBE are single points on those. optB88-vdW is close kin to rev-vdW-DF2, so their agreement shows little. RPBE has no dispersion, and can leave a molecule unbound on those structures, which acts as a false barrier to its landing, so its kinetics means little for bulky precursors.", "network": "The steps were listed by rule: the loss of each ligand, the scissions of small fragments, chosen transfers of H and of ligands, and the ways to volatile products. A step outside that list may be faster. A metal complex or silane that any of our cycles doses is taken only in the pose in which it lands, even where a step makes it on the face. Some have a form that is lower by 0.2 to about 2 eV, so such a step can be far too slow. A larger ligand breaks down only by the one or two routes that a rough search with the learned potential PET-MAD found easiest, and takes H in one order. That choice matters: for one Ru precursor, adding other cycles' carbon fragments cut the growth 7 to 600 times, and the precursor's own deposition thousands of times.", "rates": "Harmonic transition-state theory, on the adsorbates' own modes less a saddle's lowest, with those under 50 cm⁻¹ raised to that, and ideal gases with their full entropy. There's no tunnelling, and equivalent paths count once. Diffusion and a molecule's landing in its adsorbed state are assumed to have no barrier. An atom joins or leaves a solid, with no barrier, as a bare adatom. On a flat face a lone one usually lies well above the solid, so the last ligand may leave more easily at a real step or island. A metal atom can also do so with one of the face's O, as at a kink, and in a further run with one halogen. Either can give etching, which may or may not be real. Where DFT's layers of a compound film's own elements, or of Al or Zn, gather into islands, atoms also pass straight between those and the solids, which can speed etching as well as growth, though a step's values are a lone adatom's. Other atoms first have to leave theirs.", "simulation": "Our own mean-field rate equations, with 15 sites a nm² and nothing fitted to measurements, ran from the clean face for up to 100 cycles. Residues can go on building up for thousands, so even a growth that isn't marked as still changing may later fall, or stop. By-products never return, one with a metal, Si or B but no C or H leaves no faster than its vapour pressure in that functional allows (where it isn't also a reactant, and the calculated solids and 100 Pa of O2 can make it up; RPBE's is often many powers of ten above the others', and can give false etching), and the face keeps its structure. In a cycle, residues stay on top and block the face, and a solid that their chemical potentials favour is only noted. The precursor was also run by itself, on the steps that all its cycles on this face share, and once more with its metal's carbides, nitrides, oxides and phosphides free to grow and one atomic layer of the film within reach. Any carbon of its own can also become graphite, with no barrier, in a third such run, and in no other. In those three its own O, and its N except on a nitride, are crowded as its other fragments are. No other solid has a surface of its own, so the model can miss the growth of an oxide that ends a real window. The cycles ended sooner only where they repeated exactly, or were very slow to integrate. Any others are marked as still changing if their deposit varied by over 5% plus 0.005 atoms a nm² in the last 30, unless they swing. A swing's mean can depend on the time steps. Bare foreign adatoms that are under 1e-20 a site name no solid, unless the face also holds islands of them, or bare carbon chains.", "crowding": "A fragment's binding weakens as in DFT's layers of it, or of one with the same two or more atoms other than H, and steeply beyond the densest, which a small cell can make too sharp for a large ligand. Any other, and NH3, is raised by the layer's spreading pressure times its van der Waals footprint, and if it's volatile by at most its binding. Any attraction in DFT's layers is left out, unless single atoms gather into islands. A gas with a calculated vapour pressure counts as volatile above 1e-4 Pa, a sharp switch that can itself start or stop the growth. Only this cycle's own layers lend their curves, so another cycle on this face may crowd the same fragment differently. A molecule that may lie on top of the layer takes almost no room, so one that evaporates slowly can pile up past a layer. A metal complex's saddle is raised as its reactants are, and any other by the mean of its two sides. There are no hydrogen bonds between unlike species, so NH3 and H2O are hindered too much. In 5678 of our rev-vdW-DF2 calculations of a fragment or a saddle in a layer of another, made after this rule was chosen, the mean rise was 0.52 eV, and 0.80 eV by this rule, whose mean error was 0.50 eV (77% of the rises' mean size). 40% of those layers were of O, CO, Cl or F, and 75% on pure metals. A full layer can jam, since a step's products need their whole size in it, which can give a false lack of growth. Growth can be very sensitive to those sizes: making one residue 7% smaller cut one cycle's a hundredfold, and giving fragments that differ only in H their own sizes, in place of one, moved some onsets by over 200 K, in several functionals alike. The model also assumes that H crowds only H, that bare metal atoms crowd only each other, that a co-reactant's own O, N, halogen, Si, B, Al or Zn species crowd only each other (but for O beside a halide or oxide precursor), and that all the rest crowd each other. In DFT's layers those groups do crowd each other. The assumption stands in for a real layer's defects and for reactions on top of it, so the groups' amounts can add up to more than a real face holds. One further run has a single group. Where a layer was calculated in two cells, and its lone fragment binds more strongly in the wider one than in the narrower, that gain is left out, as is any smaller repulsion."}, "checks_against_measurements": ["This model missed our pass mark against published processes (70% of each outcome right, and temperatures within 50 K, better than guessing their median and 75% in order). So did an earlier version, whose cases guided its changes. It ran at its own doses, on flat faces, and is fitted to no case, but wasn't built blind to any. Growth counted, self-limited or not, at any temperature that the paper tried, unless one foreign solid stayed favoured. The figures are rev-vdW-DF2's. Its new cases are too few for a pass. Of 6 processes that grew the metal, it grew it in 3, but all of those are just old cases with one more dose. In 6 that grew an oxide or a nitride, it grew no metal, but nothing else either. For 7 precursors, its temperatures of decomposition were a mean 219 K from the published ones (42% of the absolute temperature; +162 K with its sign), or 120 K (23%; +40 K) if their carbon can become graphite, against 85 K for guessing their median. Many of the published ones are only upper bounds, and one is disputed. On the old cases, which are no test of the changes, it grew the metal in 19 of the 24 that did (RPBE in 4, and rev-vdW-DF2 in 2 if every adsorbate crowds every other), and wrongly in 3 of the 11 that didn't. It was off by 78 K (16%; +58 K) in 18 lowest reported temperatures of growth, against 47 K for guessing, and by 267 K (50%; +255 K) in 8 of decomposition, or 126 K (24%; +37 K) with graphite, against 86 K. Temperatures outside 50 to 650 °C count as those ends, and without graphite 9 of the 15 precursors didn't decompose below 650 °C. Most of the processes that grew the metal burn the ligands of Ru, Rh or Ir, and none confirms the model's growth from a chloride, or of a silicide or an aluminide.", "Against the tabulated enthalpies of 26 whole reactions of 12 precursors (halides, carbonyls and RuO₄), for each molecule of precursor, the mean absolute error was 1.57 eV (47% of the mean size) in rev-vdW-DF2, 1.59 (47%) in r²SCAN+rVV10, 1.94 (57%) in optB88-vdW and 1.76 (52%) in RPBE. Every one was too far uphill in every method, so the methods' spread doesn't show this error. VASP repeated three of them in all but RPBE, and was a further 0.05 to 0.36 eV uphill (2% to 13% of the error). In rev-vdW-DF2, 93 differences between them of over 0.3 eV (5.1 on average) were 15% off, and 95% had the right sign. So rev-vdW-DF2 missed our pass mark (0.5 eV and 15%). For 3 that burn two precursors' ligands, the mean absolute error was 5.53 eV (8.9% of the mean size) in rev-vdW-DF2, 4.46 (7.1%) in r²SCAN+rVV10, 5.67 (9.1%) in optB88-vdW and 4.88 (7.8%) in RPBE. So rev-vdW-DF2 missed our pass mark (the same).", "Against 15 barriers of small molecules on Ru, Rh, Ir and NiAl, derived from measurements (three are those of functionals that match molecular beams, one of them RPBE), the mean absolute error was 0.41 eV (46% of the mean size) in rev-vdW-DF2, 0.50 (55%) in r²SCAN+rVV10, 0.35 (39%) in optB88-vdW and 0.16 (18%) in RPBE. On average rev-vdW-DF2 put the 7 from the gas 0.56 eV (77%) too low, the 5 splittings on the surface 0.29 eV (31%) too low and the 3 recombinations 0.28 eV (22%) too high. In rev-vdW-DF2, 29 differences between them of over 0.2 eV (0.87 on average) were 58% off, and 86% had the right sign. So rev-vdW-DF2 missed our pass mark (0.2 eV and 25%, with differences under 50% off and 85% right in sign). RPBE met it. Trends between faces are barely tested. No measured case had a halogen, a precursor or a large ligand, or was on Mo or a silicide.", "Against 9 binding energies of H, O and small molecules on Ru, Rh and Ir, derived from measurements, the mean absolute error was 0.33 eV (29% of the mean size) in rev-vdW-DF2, 0.49 (43%) in r²SCAN+rVV10, 0.33 (29%) in optB88-vdW and 0.29 (25%) in RPBE. In rev-vdW-DF2, all of them were too strong. RPBE's error is mostly that of NH₃ and two alkanes, which it binds too weakly or not at all. In rev-vdW-DF2, 7 differences between them of over 0.2 eV (0.61 on average) were 25% off, and 100% had the right sign. So rev-vdW-DF2 missed our pass mark (0.2 eV and 25%, with differences under 50% off and 85% right in sign). Trends between faces are barely tested. No measured case had a halogen, a precursor or a large ligand, or was on Mo or a compound."], "this_network": {"fragments": 90, "steps": {"with a saddle": 141, "with no saddle on their lowest proposed path": 2, "with an estimated top": 3}, "layers": 18}, "how_steps_are_given": "Each functional's list is the reaction energy and the barrier (electronic, in eV), and log10 of the rate constant per second at 200, 300 and 400 °C. All are for the bare face, and count from reactants that lie apart, so crowding changes them. A rate is the constant times each reactant's coverage, and a landing's is for one site at its dose's pressure. The bonds and the prefactor are rev-vdW-DF2's, and the prefactor goes with the electronic barrier at 300 °C. The lists of fastest steps rank only scissions, chosen transfers and desorption, and not additions or most other reverse steps, which may be faster.", "cycle": {"simulation": "rev-vdW-DF2's at 400 °C", "outcome": "no growth of Ir, with solid C favoured", "route": "A closed route for one unit of film, which doesn't run at any useful rate. It's pieced together from the commonest steps in any of that simulation's cycles, with a preference for taking up a co-reactant and for ordinary by-products.", "net": {"reaction": "Ir(C2H4)2(acac)(g) + 0.05072 (CH3)3CNH2(g) → Ir(s) + 19/23 Hacac(g) + 0.2246 CH3CCH(g) + 2 C2H4(g) + 0.05072 HCN(g) + 8/23 CO(g)", "electronic energy, and free energy at 200, 300 and 400 °C with each gas at 1 bar, in eV": {"rev-vdW-DF2": [0.64, -1.42, -1.81, -2.19], "r²SCAN+rVV10": [0.87, -1.19, -1.58, -1.96], "optB88-vdW": [0.71, -1.35, -1.74, -2.12], "RPBE": [0.28, -1.78, -2.17, -2.55]}, "agreement": "The functionals agree on the sign at 300 °C, where they differ by up to 0.59 eV, or 32% of its mean size.", "by_other_methods": {"about": "Enthalpy at 298 K, partly from measurement. The gases and the solid's free atoms are in each method, in Gaussians, with rev-vdW-DF2's vibrations. The atoms condense by their elements' measured enthalpies of sublimation (CRC Handbook, 2000), and a compound forms from its elements in rev-vdW-DF2. It has no spin–orbit coupling, whose lowering of a heavy atom would put deposition further downhill. No rate or simulation uses it. Against the tabulated enthalpies of 12 reductions of gaseous halides and oxides by H₂, the mean absolute error was 0.46 eV (20% of the mean size) in ωB97M-V, 0.55 (23%) in ωB97M(2) and 0.35 (15%) in CCSD(T). So ωB97M-V missed our pass mark (0.5 eV and 15%). On the 26 reactions by which the slabs' methods were checked, the mean absolute error was 0.72 eV (21% of the mean size) in ωB97M-V, 0.85 (25%) in ωB97M(2) and 0.32 (9.4%) in CCSD(T). On the 3 that burn ligands, the mean absolute error was 1.68 eV (2.7% of the mean size) in ωB97M-V, 1.68 (2.7%) in ωB97M(2) and 0.32 (2.1%) in CCSD(T) (on the 1 that gave a value). No scored case had Rh or Ir.", "enthalpy_at_25_°C_eV": {"CCSD(T)": 0.6, "ωB97M-V": 0.38, "ωB97M(2)": 1.09}}}, "doses": [{"dose": "Ir(C2H4)2(acac)", "sum": "Ir(C2H4)2(acac)(g) → Ir(s) + 19/23 Hacac(g) + 3/23 CH3C(C)C* + 2 C2H4(g) + 8/23 CO(g)", "steps": [{"step": "Ir(C2H4)2(acac)(g) → Ir(C2H4)2(acac)*", "rev-vdW-DF2": [-2.49, 0.0, 3.6, 3.6, 3.6], "r²SCAN+rVV10": [-3.06, 0.0, 3.6, 3.6, 3.6], "optB88-vdW": [-2.48, 0.0, 3.6, 3.6, 3.6], "RPBE": [0.33, 0.33, -7.3, -6.5, -6.0]}, {"step": "Ir(C2H4)2(acac)* → Ir(CH3C(O)CC(CH3)O)(C2H4)2* + H*", "times": "4/23", "rev-vdW-DF2": [-0.61, 0.67, 8.8, 9.7, 10.4], "r²SCAN+rVV10": [-0.7, 0.67, 8.8, 9.7, 10.4], "optB88-vdW": [-0.52, 0.78, 7.6, 8.8, 9.6], "RPBE": [-0.67, 0.61, 9.4, 10.3, 10.9], "bonds_at_the_saddle": "C–H 1.59 Å", "log10_prefactor": 15.6}, {"step": "Ir(CH3C(O)CC(CH3)O)(C2H4)2* → Ir(C2H4)2* + CH3C(O)CC(CH3)O*", "times": "4/23", "note": "Its lowest proposed path had no saddle. Any further barrier is the height of a pose on that path over the lowest one.", "rev-vdW-DF2": [-0.29, 0.11, 11.4, 11.6, 11.8], "r²SCAN+rVV10": [-0.39, 0.14, 11.2, 11.4, 11.6], "optB88-vdW": [-0.26, 0.06, 11.9, 12.0, 12.1], "RPBE": [-0.54, 0.1, 11.6, 11.7, 11.9], "log10_prefactor": 12.6}, {"step": "CH3C(O)CC(CH3)O* → CH3C(C)O* + CH3CO*", "times": "4/23", "rev-vdW-DF2": [-0.19, 0.73, 5.0, 6.3, 7.1], "r²SCAN+rVV10": [-0.17, 0.74, 4.9, 6.2, 7.1], "optB88-vdW": [-0.17, 0.83, 4.0, 5.4, 6.4], "RPBE": [-0.48, 0.88, 3.5, 5.0, 6.0], "bonds_at_the_saddle": "C–C 1.90 Å", "log10_prefactor": 12.7}, {"step": "CH3C(C)O* → CH3CO* + C*", "times": "4/23", "rev-vdW-DF2": [-0.16, 0.63, 5.1, 6.3, 7.0], "r²SCAN+rVV10": [-0.36, 0.52, 6.3, 7.2, 7.8], "optB88-vdW": [-0.11, 0.71, 4.3, 5.6, 6.5], "RPBE": [0.12, 0.95, 1.7, 3.4, 4.6], "bonds_at_the_saddle": "C–C 1.96 Å", "log10_prefactor": 11.8}, {"step": "CH3CO* → CH2CO* + H*", "times": "8/23", "rev-vdW-DF2": [0.23, 0.95, 3.2, 4.7, 5.8], "r²SCAN+rVV10": [0.11, 0.88, 3.9, 5.4, 6.4], "optB88-vdW": [0.33, 1.08, 1.8, 3.5, 4.8], "RPBE": [0.49, 1.19, 0.6, 2.6, 4.0], "bonds_at_the_saddle": "C–H 1.48 Å", "log10_prefactor": 13.1}, {"step": "CH2CO* → CHCO* + H*", "times": "8/23", "rev-vdW-DF2": [-0.23, 0.38, 10.8, 11.3, 11.7], "r²SCAN+rVV10": [-0.17, 0.45, 10.1, 10.7, 11.2], "optB88-vdW": [-0.22, 0.42, 10.3, 10.9, 11.4], "RPBE": [-0.35, 0.26, 12.1, 12.4, 12.6], "bonds_at_the_saddle": "C–H 1.43 Å", "log10_prefactor": 14.7}, {"step": "CHCO* → CO* + CH*", "times": "8/23", "rev-vdW-DF2": [-1.31, 0.41, 9.4, 10.1, 10.6], "r²SCAN+rVV10": [-1.49, 0.37, 9.9, 10.5, 10.9], "optB88-vdW": [-1.3, 0.44, 9.2, 9.9, 10.4], "RPBE": [-1.37, 0.39, 9.6, 10.3, 10.8], "bonds_at_the_saddle": "C–C 1.66 Å", "log10_prefactor": 13.7}, {"step": "CO* → CO(g)", "times": "8/23", "rev-vdW-DF2": [2.18, 2.18, -6.5, -2.7, 0.0], "r²SCAN+rVV10": [2.43, 2.43, -9.2, -4.8, -1.8], "optB88-vdW": [2.13, 2.13, -6.0, -2.3, 0.4], "RPBE": [1.8, 1.8, -2.5, 0.7, 2.9], "log10_prefactor": 16.5}, {"step": "CH* → C* + H*", "times": "2/23", "rev-vdW-DF2": [0.47, 1.1, 2.6, 4.5, 5.8], "r²SCAN+rVV10": [0.37, 1.05, 3.2, 4.9, 6.2], "optB88-vdW": [0.5, 1.17, 1.9, 3.9, 5.3], "RPBE": [0.54, 1.17, 1.9, 3.9, 5.3], "bonds_at_the_saddle": "C–H 1.53 Å", "log10_prefactor": 14.2}, {"step": "2 CH* → C2H2*", "times": "3/23", "rev-vdW-DF2": [0.63, 1.26, -0.6, 1.8, 3.5], "r²SCAN+rVV10": [0.71, 1.31, -1.2, 1.3, 3.0], "optB88-vdW": [0.56, 1.23, -0.3, 2.0, 3.6], "RPBE": [0.58, 1.23, -0.3, 2.0, 3.6], "bonds_at_the_saddle": "C–C 2.33 Å", "log10_prefactor": 12.9}, {"step": "C2H2* → CHC* + H*", "times": "3/23", "rev-vdW-DF2": [0.56, 1.34, 0.8, 3.1, 4.7], "r²SCAN+rVV10": [0.46, 1.27, 1.5, 3.6, 5.2], "optB88-vdW": [0.61, 1.44, -0.3, 2.2, 3.9], "RPBE": [0.61, 1.41, 0.0, 2.4, 4.1], "bonds_at_the_saddle": "C–H 1.48 Å", "log10_prefactor": 14.8}, {"step": "Ir(C2H4)2(acac)* + H* → Ir(C2H4)2* + Hacac*", "times": "19/23", "note": "Its top isn't a converged saddle, but is held where a learned potential's was.", "rev-vdW-DF2": [-0.41, 0.37, 10.7, 11.3, 11.7], "r²SCAN+rVV10": [-0.48, 0.55, 8.8, 9.7, 10.4], "optB88-vdW": [-0.3, 0.38, 10.6, 11.2, 11.6], "RPBE": [-0.61, 0.12, 13.0, 13.1, 13.1], "log10_prefactor": 14.6}, {"step": "Hacac* → Hacac(g)", "times": "19/23", "rev-vdW-DF2": [1.5, 1.5, 3.9, 6.5, 8.3], "r²SCAN+rVV10": [1.98, 1.98, -1.3, 2.2, 4.7], "optB88-vdW": [1.48, 1.48, 4.1, 6.7, 8.5], "RPBE": [-0.29, 0.0, 13.0, 13.1, 13.1], "log10_prefactor": 19.7}, {"step": "Ir(C2H4)2* → Ir(C2H4)* + C2H4*", "rev-vdW-DF2": [-0.24, 0.26, 10.0, 10.4, 10.7], "r²SCAN+rVV10": [-0.21, 0.28, 9.7, 10.2, 10.5], "optB88-vdW": [-0.24, 0.27, 9.8, 10.3, 10.6], "RPBE": [-0.31, 0.32, 9.4, 9.9, 10.2], "bonds_at_the_saddle": "Ir–C 2.86 Å", "log10_prefactor": 12.7}, {"step": "Ir(C2H4)* → Ir* + C2H4*", "rev-vdW-DF2": [0.68, 1.09, 0.6, 2.5, 3.9], "r²SCAN+rVV10": [0.74, 1.11, 0.4, 2.4, 3.8], "optB88-vdW": [0.67, 1.12, 0.3, 2.3, 3.7], "RPBE": [1.04, 1.48, -3.6, -0.9, 1.0], "bonds_at_the_saddle": "Ir–C 2.36 Å", "log10_prefactor": 12.1}, {"step": "C2H4* → C2H4(g)", "times": "2", "rev-vdW-DF2": [1.39, 1.39, 2.7, 5.1, 6.8], "r²SCAN+rVV10": [1.6, 1.6, 0.4, 3.2, 5.2], "optB88-vdW": [1.35, 1.35, 3.1, 5.5, 7.1], "RPBE": [0.61, 0.61, 11.0, 12.0, 12.7], "log10_prefactor": 17.3}, {"step": "CHC* + H* → CH2C*", "times": "3/23", "rev-vdW-DF2": [-0.66, 0.78, 5.0, 6.4, 7.3], "r²SCAN+rVV10": [-0.58, 0.89, 3.8, 5.4, 6.5], "optB88-vdW": [-0.72, 0.78, 4.9, 6.3, 7.3], "RPBE": [-0.75, 0.8, 4.7, 6.1, 7.1], "bonds_at_the_saddle": "C–H 1.60 Å", "log10_prefactor": 13.2}, {"step": "CH2C* + H* → CH3C*", "times": "3/23", "rev-vdW-DF2": [-0.2, 0.73, 5.4, 6.7, 7.7], "r²SCAN+rVV10": [-0.08, 0.77, 4.9, 6.4, 7.3], "optB88-vdW": [-0.26, 0.76, 5.0, 6.4, 7.4], "RPBE": [-0.36, 0.73, 5.4, 6.7, 7.7], "bonds_at_the_saddle": "C–H 1.57 Å", "log10_prefactor": 13.1}, {"step": "CH3C* + C* → CH3CC*", "times": "3/23", "rev-vdW-DF2": [0.75, 1.46, -2.1, 0.6, 2.5], "r²SCAN+rVV10": [0.83, 1.56, -3.2, -0.3, 1.8], "optB88-vdW": [0.71, 1.48, -2.3, 0.4, 2.3], "RPBE": [0.67, 1.44, -1.9, 0.8, 2.7], "bonds_at_the_saddle": "C–C 1.92 Å", "log10_prefactor": 13.4}, {"step": "CH3CC* + C* → CH3C(C)C*", "times": "3/23", "rev-vdW-DF2": [-0.09, 1.01, 2.4, 4.2, 5.5], "r²SCAN+rVV10": [0.06, 1.16, 0.7, 2.9, 4.4], "optB88-vdW": [-0.1, 1.0, 2.5, 4.3, 5.6], "RPBE": [-0.11, 1.0, 2.5, 4.3, 5.6], "bonds_at_the_saddle": "C–C 2.18 Å", "log10_prefactor": 13.1}, {"step": "Ir* → Ir(s)", "reaction_energy_eV": {"rev-vdW-DF2": -1.83, "r²SCAN+rVV10": -1.93, "optB88-vdW": -1.73, "RPBE": -1.72}}]}, {"dose": "(CH3)3CNH2", "sum": "0.05073 (CH3)3CNH2(g) + 3/23 CH3C(C)C* → 0.2246 CH3CCH(g) + 0.05073 HCN(g)", "steps": [{"step": "(CH3)3CNH2(g) → (CH3)3CNH2*", "times": "0.05072", "rev-vdW-DF2": [-1.57, 0.0, 5.0, 4.9, 4.9], "r²SCAN+rVV10": [-1.83, 0.0, 5.0, 4.9, 4.9], "optB88-vdW": [-1.62, 0.0, 5.0, 4.9, 4.9], "RPBE": [-0.43, 0.0, 4.1, 3.5, 3.2]}, {"step": "(CH3)3CNH2* → CH3C(CH2)(CH3)NH2* + H*", "times": "0.05072", "rev-vdW-DF2": [-0.23, 0.63, 7.0, 8.0, 8.7], "r²SCAN+rVV10": [-0.35, 0.56, 7.8, 8.6, 9.2], "optB88-vdW": [-0.16, 0.75, 5.7, 6.9, 7.8], "RPBE": [0.06, 0.9, 4.2, 5.7, 6.7], "bonds_at_the_saddle": "C–H 1.48 Å", "log10_prefactor": 13.5}, {"step": "CH3C(CH2)(CH3)NH2* → CH3C(CH)(CH3)NH2* + H*", "times": "0.05072", "rev-vdW-DF2": [-0.25, 0.37, 10.0, 10.5, 10.9], "r²SCAN+rVV10": [-0.32, 0.31, 10.6, 11.0, 11.3], "optB88-vdW": [-0.17, 0.47, 8.9, 9.6, 10.1], "RPBE": [-0.16, 0.46, 8.9, 9.7, 10.2], "bonds_at_the_saddle": "C–H 1.47 Å", "log10_prefactor": 13.7}, {"step": "CH3C(CH)(CH3)NH2* → CH3C(C)(CH3)NH2* + H*", "times": "0.05072", "rev-vdW-DF2": [-0.16, 0.48, 9.4, 10.1, 10.6], "r²SCAN+rVV10": [-0.24, 0.44, 9.9, 10.5, 11.0], "optB88-vdW": [-0.09, 0.55, 8.7, 9.5, 10.1], "RPBE": [-0.1, 0.55, 8.7, 9.5, 10.1], "bonds_at_the_saddle": "C–H 1.50 Å", "log10_prefactor": 14.3}, {"step": "CH3C(C)(CH3)NH2* → CH3C(C)CH3* + NH2*", "times": "0.05072", "rev-vdW-DF2": [-0.23, 0.98, 5.4, 7.0, 8.2], "r²SCAN+rVV10": [-0.32, 1.09, 4.2, 6.0, 7.4], "optB88-vdW": [-0.21, 0.89, 6.3, 7.8, 8.9], "RPBE": [-0.14, 0.89, 6.3, 7.8, 8.9], "bonds_at_the_saddle": "C–N 2.55 Å", "log10_prefactor": 15.6}, {"step": "CH3C(C)CH3* → CH3C(C)CH2* + H*", "times": "0.05072", "rev-vdW-DF2": [-0.01, 0.75, 5.8, 7.0, 7.9], "r²SCAN+rVV10": [-0.07, 0.71, 6.2, 7.3, 8.1], "optB88-vdW": [0.05, 0.85, 4.7, 6.1, 7.1], "RPBE": [0.14, 0.89, 4.3, 5.7, 6.8], "bonds_at_the_saddle": "C–H 1.47 Å", "log10_prefactor": 13.6}, {"step": "CH3C(C)CH2* → CH3C(C)CH* + H*", "times": "0.05072", "rev-vdW-DF2": [0.07, 0.68, 7.1, 8.2, 9.0], "r²SCAN+rVV10": [-0.04, 0.6, 7.9, 8.9, 9.5], "optB88-vdW": [0.15, 0.79, 5.9, 7.2, 8.1], "RPBE": [0.13, 0.74, 6.5, 7.7, 8.5], "bonds_at_the_saddle": "C–H 1.46 Å", "log10_prefactor": 14.2}, {"step": "CH3C(C)CH* → CH3C(C)C* + H*", "times": "0.05072", "rev-vdW-DF2": [0.35, 0.85, 5.3, 6.7, 7.7], "r²SCAN+rVV10": [0.31, 0.83, 5.5, 6.9, 7.8], "optB88-vdW": [0.4, 0.94, 4.4, 5.9, 7.0], "RPBE": [0.4, 0.92, 4.6, 6.1, 7.1], "bonds_at_the_saddle": "C–H 1.54 Å", "log10_prefactor": 14.2}, {"step": "CH3C(C)C* → CH3CC* + C*", "times": "0.1812", "rev-vdW-DF2": [0.09, 1.1, 2.5, 4.4, 5.9], "r²SCAN+rVV10": [-0.06, 1.11, 2.4, 4.4, 5.8], "optB88-vdW": [0.1, 1.1, 2.5, 4.4, 5.9], "RPBE": [0.11, 1.12, 2.3, 4.3, 5.7], "bonds_at_the_saddle": "C–C 2.18 Å", "log10_prefactor": 14.1}, {"step": "NH2* → NH* + H*", "times": "0.05072", "rev-vdW-DF2": [-0.21, 1.04, 3.8, 5.5, 6.6], "r²SCAN+rVV10": [-0.25, 1.05, 3.7, 5.4, 6.6], "optB88-vdW": [-0.19, 1.1, 3.2, 5.0, 6.2], "RPBE": [-0.15, 1.13, 2.9, 4.7, 6.0], "bonds_at_the_saddle": "N–H 1.36 Å", "log10_prefactor": 14.6}, {"step": "NH* → H* + N*", "times": "0.05072", "rev-vdW-DF2": [0.21, 1.19, 2.1, 4.1, 5.5], "r²SCAN+rVV10": [0.14, 1.21, 2.0, 4.0, 5.4], "optB88-vdW": [0.23, 1.24, 1.6, 3.7, 5.1], "RPBE": [0.23, 1.2, 2.1, 4.1, 5.5], "bonds_at_the_saddle": "N–H 1.41 Å", "log10_prefactor": 14.6}, {"step": "C* + H* → CH*", "times": "0.0942", "rev-vdW-DF2": [-0.47, 0.63, 6.5, 7.6, 8.4], "r²SCAN+rVV10": [-0.37, 0.68, 6.0, 7.2, 8.1], "optB88-vdW": [-0.5, 0.66, 6.2, 7.3, 8.2], "RPBE": [-0.54, 0.62, 6.6, 7.7, 8.5], "bonds_at_the_saddle": "C–H 1.53 Å", "log10_prefactor": 13.2}, {"step": "CH* + N* → HCN*", "times": "0.05072", "rev-vdW-DF2": [0.89, 1.75, -5.2, -1.9, 0.4], "r²SCAN+rVV10": [0.99, 1.85, -6.3, -2.8, -0.4], "optB88-vdW": [0.82, 1.75, -5.2, -2.0, 0.3], "RPBE": [0.8, 1.7, -4.7, -1.5, 0.7], "bonds_at_the_saddle": "C–N 1.71 Å", "log10_prefactor": 13.5}, {"step": "HCN* → HCN(g)", "times": "0.05072", "rev-vdW-DF2": [1.42, 1.42, 2.4, 5.0, 6.7], "r²SCAN+rVV10": [1.67, 1.67, -0.2, 2.8, 4.9], "optB88-vdW": [1.27, 1.27, 3.9, 6.2, 7.8], "RPBE": [0.67, 0.67, 10.3, 11.5, 12.3], "log10_prefactor": 17.4}, {"step": "CH* + C* → CHC*", "times": "1/23", "rev-vdW-DF2": [0.72, 1.44, -2.3, 0.4, 2.3], "r²SCAN+rVV10": [0.79, 1.53, -3.2, -0.4, 1.6], "optB88-vdW": [0.68, 1.41, -2.0, 0.6, 2.5], "RPBE": [0.65, 1.41, -2.0, 0.7, 2.5], "bonds_at_the_saddle": "C–C 2.29 Å", "log10_prefactor": 13.0}, {"step": "CHC* + H* → CH2C*", "times": "1/23", "values": "as above"}, {"step": "CH2C* + H* → CH3C*", "times": "1/23", "values": "as above"}, {"step": "CH3C* + C* → CH3CC*", "times": "1/23", "values": "as above"}, {"step": "CH3CC* + H* → CH3CCH*", "times": "0.2246", "rev-vdW-DF2": [-0.49, 0.76, 5.3, 6.6, 7.6], "r²SCAN+rVV10": [-0.39, 0.85, 4.3, 5.8, 6.9], "optB88-vdW": [-0.54, 0.78, 5.0, 6.4, 7.4], "RPBE": [-0.51, 0.72, 5.7, 7.0, 7.9], "bonds_at_the_saddle": "C–H 1.43 Å", "log10_prefactor": 13.3}, {"step": "CH3CCH* → CH3CCH(g)", "times": "0.2246", "rev-vdW-DF2": [3.05, 3.05, -14.1, -8.6, -4.8], "r²SCAN+rVV10": [3.38, 3.38, -17.7, -11.6, -7.3], "optB88-vdW": [2.91, 2.91, -12.6, -7.4, -3.7], "RPBE": [2.09, 2.09, -3.9, -0.2, 2.4], "log10_prefactor": 18.2}]}]}, "competing_reactions": {"fastest_steps_of_each_reactant_and_ligand": {"Ir(C2H4)2(acac)*": [{"step": "Ir(C2H4)2(acac)* + H* → Ir(C2H4)2* + Hacac*", "values": "as above"}, {"step": "Ir(C2H4)2(acac)* → Ir(CH3C(O)CC(CH3)O)(C2H4)2* + H*", "values": "as above"}, {"step": "Ir(C2H4)2(acac)* → Ir(C2H4)2* + acac*", "note": "Its top is the highest of several saddles.", "rev-vdW-DF2": [-0.51, 0.44, 8.9, 9.6, 10.2], "r²SCAN+rVV10": [-0.61, 0.47, 8.6, 9.4, 10.0], "optB88-vdW": [-0.42, 0.46, 8.7, 9.5, 10.1], "RPBE": [-0.75, 0.32, 10.2, 10.7, 11.1], "bonds_at_the_saddle": "Ir–O 2.61 Å", "log10_prefactor": 13.5}, {"step": "Ir(C2H4)2(acac)* → Ir(C2H4)2(acac)(g)", "rev-vdW-DF2": [2.49, 2.49, -6.1, -1.5, 1.6], "r²SCAN+rVV10": [3.06, 3.06, -12.2, -6.6, -2.6], "optB88-vdW": [2.48, 2.48, -6.0, -1.5, 1.7], "RPBE": [-0.33, 0.0, 13.0, 13.1, 13.1], "log10_prefactor": 20.3}], "(CH3)3CNH2*": [{"step": "(CH3)3CNH2* → CH3C(CH2)(CH3)NH2* + H*", "values": "as above"}, {"step": "(CH3)3CNH2* → (CH3)3CNH2(g)", "rev-vdW-DF2": [1.57, 1.57, 1.7, 4.4, 6.3], "r²SCAN+rVV10": [1.83, 1.83, -1.1, 2.1, 4.4], "optB88-vdW": [1.62, 1.62, 1.2, 4.0, 6.0], "RPBE": [0.43, 0.43, 13.0, 13.1, 13.1], "log10_prefactor": 18.2}], "C2H4*": [{"step": "C2H4* → CH2CH* + H*", "rev-vdW-DF2": [-0.17, 0.28, 10.9, 11.2, 11.4], "r²SCAN+rVV10": [-0.25, 0.2, 11.7, 11.8, 12.0], "optB88-vdW": [-0.08, 0.4, 9.6, 10.1, 10.5], "RPBE": [-0.06, 0.39, 9.7, 10.2, 10.6], "bonds_at_the_saddle": "C–H 1.48 Å", "log10_prefactor": 13.6}, {"step": "C2H4* → C2H4(g)", "values": "as above"}, {"step": "C2H4* → 2 CH2*", "rev-vdW-DF2": [0.34, 1.45, -1.7, 0.9, 2.8], "r²SCAN+rVV10": [0.27, 1.45, -1.7, 0.9, 2.8], "optB88-vdW": [0.41, 1.52, -2.4, 0.4, 2.3], "RPBE": [0.42, 1.54, -2.6, 0.2, 2.1], "bonds_at_the_saddle": "C–C 2.07 Å", "log10_prefactor": 13.7}], "acac*": [{"step": "acac* → CH3C(O)CC(CH3)O* + H*", "rev-vdW-DF2": [-0.39, 0.5, 9.4, 10.2, 10.7], "r²SCAN+rVV10": [-0.48, 0.52, 9.2, 10.0, 10.5], "optB88-vdW": [-0.36, 0.51, 9.2, 10.0, 10.6], "RPBE": [-0.46, 0.32, 11.2, 11.7, 12.0], "bonds_at_the_saddle": "C–H 1.48 Å", "log10_prefactor": 14.5}, {"step": "acac* → CH3C(CH)O* + CH3CO*", "rev-vdW-DF2": [-0.71, 0.39, 9.1, 9.8, 10.3], "r²SCAN+rVV10": [-0.8, 0.41, 9.0, 9.7, 10.2], "optB88-vdW": [-0.7, 0.37, 9.3, 10.0, 10.4], "RPBE": [-0.94, 0.36, 9.5, 10.1, 10.6], "bonds_at_the_saddle": "C–C 2.10 Å", "log10_prefactor": 13.2}]}, "the_precursor_alone": {"about": "One dose and purge of the precursor on the clean face at 400 °C, in rev-vdW-DF2's simulation.", "gases_given_off_less_taken_up_per_nm2": {"H2(g)": 7.9, "CO(g)": 3.4, "Ir(C2H4)2(acac)(g)": -1.8, "C2H4(g)": 1.7, "C2H2(g)": 1.2, "Hacac(g)": 0.11, "CH2CO(g)": 0.0063}, "left_on_each_nm2": {"C*": 3.2, "CH*": 1.2, "C2*": 0.9, "CHC*": 0.27}, "one_of_its_routes": "Ir(C2H4)2(acac)(g) → Ir(s) + 2 C2H4(g) + 2 CO(g) + 5/2 H2(g) + 2 CH* + C*", "steps": [{"step": "Ir(C2H4)2(acac)(g) → Ir(C2H4)2(acac)*", "values": "as above"}, {"step": "Ir(C2H4)2(acac)* → Ir(CH3C(O)CC(CH3)O)(C2H4)2* + H*", "values": "as above"}, {"step": "Ir(CH3C(O)CC(CH3)O)(C2H4)2* → Ir(C2H4)2* + CH3C(O)CC(CH3)O*", "values": "as above"}, {"step": "CH3C(O)CC(CH3)O* → CH3C(C)O* + CH3CO*", "values": "as above"}, {"step": "Ir(C2H4)2* → Ir(C2H4)* + C2H4*", "values": "as above"}, {"step": "CH3C(C)O* → CH3CO* + C*", "values": "as above"}, {"step": "Ir(C2H4)* → Ir* + C2H4*", "values": "as above"}, {"step": "CH3CO* → CH2CO* + H*", "times": "2", "values": "as above"}, {"step": "CH2CO* → CHCO* + H*", "times": "2", "values": "as above"}, {"step": "CHCO* → CO* + CH*", "times": "2", "values": "as above"}, {"step": "C2H4* → C2H4(g)", "times": "2", "values": "as above"}, {"step": "CO* → CO(g)", "times": "2", "values": "as above"}, {"step": "2 H* → H2*", "times": "5/2", "rev-vdW-DF2": [0.96, 1.01, 4.0, 6.0, 7.3], "r²SCAN+rVV10": [1.18, 1.19, 2.2, 4.4, 6.0], "optB88-vdW": [0.88, 0.95, 4.7, 6.5, 7.8], "RPBE": [0.77, 0.93, 4.9, 6.7, 7.9], "bonds_at_the_saddle": "H–H 0.76 Å", "log10_prefactor": 14.9}, {"step": "H2* → H2(g)", "times": "5/2", "rev-vdW-DF2": [0.05, 0.05, 11.1, 11.0, 11.0], "r²SCAN+rVV10": [0.06, 0.06, 11.0, 10.9, 10.9], "optB88-vdW": [0.06, 0.06, 11.0, 10.9, 10.9], "RPBE": [-0.02, 0.0, 11.8, 11.6, 11.5], "log10_prefactor": 11.4}, {"step": "Ir* → Ir(s)", "values": "as above"}]}, "by_thermodynamics": {"about": "Each reactant's most favourable overall reaction by itself or with the film, whatever its rate, among the calculated solids and this network's gases, by rev-vdW-DF2's free energy at 300 °C.", "Ir(C2H4)2(acac)": {"reaction": "Ir(C2H4)2(acac)(g) → Ir(s) + 17/4 C(s) + CO2(g) + 15/4 CH4(g)", "electronic energy, and free energy at 200, 300 and 400 °C with each gas at 1 bar, in eV": {"rev-vdW-DF2": [-4.35, -6.82, -7.28, -7.73], "r²SCAN+rVV10": [-4.37, -6.84, -7.31, -7.76], "optB88-vdW": [-4.28, -6.75, -7.21, -7.66], "RPBE": [-4.21, -6.68, -7.14, -7.59]}, "agreement": "The functionals agree on the sign at 300 °C, where they differ by up to 0.17 eV, or 2% of its mean size."}, "(CH3)3CNH2": {"reaction": "(CH3)3CNH2(g) → 5/4 C(s) + 1/2 N2(g) + 11/4 CH4(g)", "electronic energy, and free energy at 200, 300 and 400 °C with each gas at 1 bar, in eV": {"rev-vdW-DF2": [-0.53, -2.19, -2.48, -2.77], "r²SCAN+rVV10": [-0.49, -2.15, -2.44, -2.73], "optB88-vdW": [-0.62, -2.29, -2.58, -2.87], "RPBE": [-0.92, -2.58, -2.88, -3.17]}, "agreement": "The functionals agree on the sign at 300 °C, where they differ by up to 0.44 eV, or 17% of its mean size."}}, "decomposition_in_the_gas": {"method": "Single points in Gaussian bases in our DFT code, on PBE0-D3(BJ) structures, for the single steps that a search with the learned potential OrbMol-v2 found likeliest. Saddles have transition-state theory's rates, and bonds that break without one a ceiling, from rejoining at every collision. The rates are for 10 Pa of the vapour in 100 Pa of N2, and are forward ones alone, so less is lost where the products rejoin. Surfaces, chains and routes of several steps aren't counted, and can be far faster. Against 5 measured rates of silanes' and aluminium alkyls' eliminations at high pressure, the rates were off by a mean factor of 18.1 in ωB97M-V, 19.8 in PBE0-D3(BJ) and 86.0 in r²SCAN-D4. As free-energy barriers, in ωB97M-V, 8 differences between them of over 0.2 eV (0.68 on average) were 29% off, and 100% had the right sign. So ωB97M-V missed our pass mark (tenfold, with differences under 50% off and 85% right in sign). No transition metal's rate was checked, nor the slowing at low pressure. These rates aren't in the simulation.", "Ir(C2H4)2(acac)": {"no_result": "It isn't given here."}, "(CH3)3CNH2": {"fastest_at_400_°C": "(CH3)3CNH2 → CH3C(CH3)NH2 + CH3", "log10 of a ceiling on the calculated channels' forward rate per second at 200, 300 and 400 °C": {"ωB97M-V": [-17.9, -11.6, -7.0], "PBE0-D3(BJ)": [-16.1, -9.9, -5.6], "r²SCAN-D4": [-13.8, -7.9, -3.9], "ωB97M(2)": [-18.6, -12.3, -7.6], "CCSD(T)": [-18.3, -11.8, -7.1]}}}}, "simulated_growth": {"about": "Simulated every 25 °C. Growth is the metal's atoms a nm² in the last cycle, and counts from 0.15. It's unlimited, as in chemical vapour deposition, if it's over 30 or if a dose of the precursor by itself still deposits over a quarter as much after 200 to 1,900 s of it, on the shared steps, which lack any traps or routes that this cycle's add. That deposit may then still be changing, by tenfold or more. What one reactant deposits otherwise is named at about that share, and etching is a net loss of the metal. Such rates assume an endless supply of gas. Self-limited growth needn't be saturated, since the cycle may clear the residues that stop a reactant by itself. A window is where growth is self-limited, the metal's share of the deposit is within 9 at.% of the film's, the precursor doesn't go on depositing with its residues, and no foreign solid is named. One is named only if it's favoured at the end of every dose (in unlimited growth, of the precursor's), among the elements and the incomplete set of compounds, nearly all binary, that were calculated. The face also has to hold over one atom a nm² of each of its foreign elements, even if only in whole ligands, so a solid may be favoured within a window too. Of several, the one that gains most for each of its atoms is named, though another may be more stable. All four functionals put every checked deposition from a halide, a carbonyl or RuO4 too far uphill, by about half of its enthalpy's mean size, so a lack of growth, or etching, may be false even where they agree.", "doubt": "The precursor's carbon has no sink in the model's main runs, so any that stays shuts the face, and limits the growth by assumption. A lack of deposition by the precursor alone, or a window's upper end, is therefore no sign that it's stable. In the other limit, if its carbon can also become graphite with no barrier, which may be too easy, the precursor alone first goes on depositing at 150 °C in rev-vdW-DF2. Only bare C atoms and chains become graphite, so any other fragments can jam the face, and delay that by over 100 K.", "rev-vdW-DF2": {"outcomes": {"50 to 450 °C": "no growth of Ir, with solid C favoured", "475 to 650 °C": "unlimited growth, with solid C favoured"}, "°C": [100, 150, 200, 250, 300, 350, 400], "Ir in a cycle": [0, 0, 0, 0, 0, 0, 0.021], "Ir from the precursor alone, with no sink for its carbon": [0.024, 0, 0, 0, 0.037, 0.18, 0.4], "Ir from the precursor alone, if its residues can form solids, and its carbon graphite, with no barrier": [0.028, 0.17, 2.0, 25, 220, 1400, 6400], "C left in broken ligands by its first dose": [9.4, 9.5, 10, 11, 9.8, 8.1, 6.7], "at_400_°C_where_the_cycles_give_no_growth": {"left_on_each_nm2": {"CH3C(C)C*": 3.3, "N*": 0.69, "C*": 0.6, "CH*": 0.4}, "most_limiting_step": "C2H2* → C2H2(g), in the dose and purge of (CH3)3CNH2. Its barrier on the bare face is 3.06 eV. Made ten times faster both ways, it raises the growth a few cycles later from 0.021 to 0.93, the most of 31 tried that pile up no residue. Over the last 20 of 200 more cycles the mean growth is 0.93 with that haste, and 0.021 without."}}, "r²SCAN+rVV10": {"outcomes": {"50 to 425 °C": "no growth of Ir, with solid C favoured", "450 to 650 °C": "unlimited growth, with solid C favoured"}, "°C": [100, 150, 200, 250, 300, 350, 400], "Ir in a cycle": [0, 0, 0, 0, 0, 0, 0.018], "Ir from the precursor alone, with no sink for its carbon": [0.016, 0, 0, 0, 0.021, 0.11, 0.4], "Ir from the precursor alone, if its residues can form solids, and its carbon graphite, with no barrier": [0.017, 0.031, 0.45, 4.9, 44, 300, 1600], "C left in broken ligands by its first dose": [11, 11, 11, 9.8, 10, 9.6, 8.7], "at_400_°C_where_the_cycles_give_no_growth": {"left_on_each_nm2": {"CH3C(C)C*": 3.9, "N*": 1.6, "CH*": 0.31, "C*": 0.13}, "most_limiting_step": "C2H2* → C2H2(g), in the dose and purge of (CH3)3CNH2. Its barrier on the bare face is 3.38 eV. Made ten times faster both ways, it raises the growth a few cycles later from 0.018 to 0.36, the most of 29 tried that pile up no residue. Over the last 20 of 200 more cycles the mean growth is 0.36 with that haste, and 0.018 without."}}, "optB88-vdW": {"outcomes": {"50 to 375 °C": "no growth of Ir, with solid C favoured", "400 to 650 °C": "unlimited growth, with solid C favoured"}, "°C": [100, 150, 200, 250, 300, 350, 400], "Ir in a cycle": [0, 0, 0, 0, 0, 0.035, 0.44], "Ir from the precursor alone, with no sink for its carbon": [0.018, 0, 0, 0.006, 0.094, 0.7, 2.2], "Ir from the precursor alone, if its residues can form solids, and its carbon graphite, with no barrier": [0.018, 0.24, 2.7, 32, 280, 1700, 7500], "C left in broken ligands by its first dose": [9.1, 9.1, 13, 14, 14, 10, 5.5], "at_375_°C_where_the_cycles_give_no_growth": {"left_on_each_nm2": {"CH3C(C)C*": 3.2, "N*": 1.6, "C*": 0.75, "CH*": 0.41}, "most_limiting_step": "C2H2* → C2H2(g), in the dose and purge of (CH3)3CNH2. Its barrier on the bare face is 2.89 eV. Made ten times faster both ways, it raises the growth a few cycles later from 0.13 to 2.1, the most of 35 tried that pile up no residue. Over the last 20 of 200 more cycles the mean growth is 2.1 with that haste, and 0.13 without."}}, "RPBE": {"outcomes": {"50 to 200 °C": "no growth of Ir", "225 to 650 °C": "no growth of Ir, with solid C favoured"}, "°C": [100, 150, 200, 250, 300, 350, 400], "Ir in a cycle": [0, 0, 0, 0, 0, 0, 0], "Ir from the precursor alone, with no sink for its carbon": [0, 0, 0, 0, 0, 0, 0], "Ir from the precursor alone, if its residues can form solids, and its carbon graphite, with no barrier": [0, 0, 0, 0, 0, 0, 0], "C left in broken ligands by its first dose": [0, 0, 0, 0, 0, 0, 0], "at_400_°C_where_the_cycles_give_no_growth": {"left_on_each_nm2": {"C*": 2.4}, "most_limiting_step": "The face is still slowly filling with C, of which the doses remove less than they bring."}}, "rev-vdW-DF2, if every adsorbate crowds every other": {"50 to 375 °C": "no growth of Ir, with solid C favoured", "400 to 650 °C": "unlimited growth, with solid C favoured"}}, "one_simulated_cycle": {"about": "Cycle 5 of rev-vdW-DF2's simulation at 400 °C, on each nm². Only the largest amounts are given.", "doses": [{"dose": "Ir(C2H4)2(acac)", "gases_given_off_less_taken_up": {"HCN(g)": 0.38, "C2H2(g)": 0.32, "H2(g)": 0.16, "C2H4(g)": 0.041, "CO(g)": 0.04, "Ir(C2H4)2(acac)(g)": -0.021}, "left_after_its_purge": {"CH3C(C)C*": 2.9, "C*": 0.92, "C2*": 0.49, "CH*": 0.43, "N*": 0.31, "CHC*": 0.087}}, {"dose": "(CH3)3CNH2", "gases_given_off_less_taken_up": {"H2(g)": 8.1, "C2H2(g)": 3.2, "(CH3)3CNH2(g)": -2.3, "HCN(g)": 2.0}, "left_after_its_purge": {"CH3C(C)C*": 3.3, "N*": 0.69, "C*": 0.6, "CH*": 0.4, "C2*": 0.33, "CHC*": 0.07}}]}, "simulated_window_up_to_400_°C": {"rev-vdW-DF2": "none", "r²SCAN+rVV10": "none", "optB88-vdW": "none", "RPBE": "none", "agreement": "No functional has one.", "rev-vdW-DF2, if every adsorbate crowds every other": "none"}}